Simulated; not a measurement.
{"formula": "CaCu3Ga2Nb2O12", "space_group": "Pn-3", "property": "relaxed structure and formation energy", "method": {"name": "r²SCAN+U (U = 3 eV on Cu)", "program": "dft", "known_error": "On oxides, oxysalts and halides of mono- and divalent Cu in our tests, each left out of the fit of its elements' energies, it missed measured formation enthalpies by 0.02 eV per atom on average. Its competing phases and elements may have used any of our builds. Put on one zero, their energies agreed within 0.13 meV per atom in nine of ten, but about one magnetic run in fifty ended in another state."}, "notes": ["A learned potential took the relaxation's first steps, and DFT finished it. No distortion of lower symmetry was looked for, except any that an order of spins or orbitals brings, so the crystal may be unstable against one.", "The hull is built from a list of measured and predicted phases of these elements, in the same method. Most of those were relaxed by a learned potential and then loosely by DFT, which in a few left the potential's cell as it was.", "The energies of the metals with a U, and of O₂, F₂ and Cl₂, each have a shift that is fitted to measured formation enthalpies.", "The relaxed crystal is itself among the listed phases, one from the Materials Project.", "In our tests on ten oxides and oxychlorides of divalent Cu, the gap in r²SCAN with a U missed measured ones by 0.4 eV on average, and was from 1.0 too narrow to 0.4 too wide.", "r²SCAN+U can choose the wrong magnetic order, or give one to a crystal that really has none."], "caution": "Some of these results are doubtful; see the notes after them.", "structure": {"origin_choice": 2, "cell": {"a": 7.462}, "sites": [["Ca", "2a", 0.25, 0.25, 0.25], ["Cu", "6d", 0.25, 0.75, 0.75], ["Ga", "4b", 0, 0, 0], ["Nb", "4c", 0.5, 0.5, 0.5], ["O", "24h", 0.0538, 0.5728, 0.7495]], "relaxed_in": "r²SCAN+U (U = 3 eV on Cu)", "before_relaxation": {"source": "a calculated one from the Materials Project", "space_group": "Pn-3", "origin_choice": 2, "cell": {"a": 7.563}, "sites": [["Ca", "2a", 0.25, 0.25, 0.25], ["Cu", "6d", 0.25, 0.75, 0.75], ["Ga", "4b", 0, 0, 0], ["Nb", "4c", 0.5, 0.5, 0.5], ["O", "24h", 0.0539, 0.575, 0.7491]]}}, "values": {"formation_energy_eV_per_atom": -2.201, "energy_above_hull_meV_per_atom": 39, "band_gap_eV": 2.16, "gap_is_direct": true, "least_direct_gap_eV": 2.16, "density_g_per_cm3": 5.98, "volume_Å3_per_atom": 10.39, "magnetic_order": "antiferromagnetic", "kind_of_order_is_decided_in_this_method": true, "net_moment_μB_per_formula_unit": 0.0, "dimensions_of_bonding": 3, "is_polar": false, "nearest_neighbours_Å": {"Cu–O": 1.97, "Ga–O": 1.98, "Nb–O": 1.99, "Ca–O": 2.62}, "neighbours": {"Ca": "12 O at 2.62 Å [CaO₁₂ icosahedron]", "Cu": "8 O (4 at 1.97 and 4 at 2.82 Å) [CuO₄ square, angles 84 to 96°; 4 more O at 3.31 Å]", "Ga": "6 O at 1.98 Å [GaO₆ octahedron]", "Nb": "6 O at 1.99 Å [NbO₆ octahedron]", "O": "2 Cu at 1.97 and 2.82 Å, 1 Ga at 1.98 Å, 1 Nb at 1.99 Å and 1 Ca at 2.62 Å"}, "shortest_distances_of_other_pairs_Å": {"Ca–Ga": 3.23, "Ca–Nb": 3.23, "Cu–Ga": 3.23, "Cu–Nb": 3.23, "Ca–Cu": 3.73, "Cu–Cu": 3.73, "Ga–Nb": 3.73}, "lowest_mixture_of_other_formulas": [{"formula": "CaNb2O6", "space_group": "Pbcn", "share_of_atoms": 0.45, "formation_energy_eV_per_atom": -3.226, "structure_is_from": "the Materials Project"}, {"formula": "CuO", "space_group": "C2/c", "share_of_atoms": 0.3, "formation_energy_eV_per_atom": -0.813, "structure_is_from": "the Materials Project"}, {"formula": "Ga2O3", "space_group": "C2/m", "share_of_atoms": 0.25, "formation_energy_eV_per_atom": -2.176, "structure_is_from": "the Materials Project"}], "energy_above_that_mixture_meV_per_atom": 39}, "notes_on_the_results": {"notes": ["The lowest orders that were compared lie within 1 meV per magnetic atom of each other, so in this method the crystal would order only below about 10 K, if at all, unless other pairs of spins couple more strongly.", "Through its 12 O, Ca shares faces with 4 Ga and 4 Nb, edges with 6 Cu, and corners with 12 Cu. Through its 8 O, Cu shares edges with 2 Ca, 4 Cu, 4 Ga and 4 Nb, and corners with 4 Ca. Through its 6 O, Ga shares faces with 2 Ca, edges with 6 Cu, and corners with 6 Nb. Through its 6 O, Nb shares faces with 2 Ca, edges with 6 Cu, and corners with 6 Ga.", "The formation energy is relative to fcc Ca, Cu's fitted energy, α-Ga, bcc Nb and O₂'s fitted energy.", "Learned potentials relaxed some other structures of this formula and put them higher, and DFT didn't calculate them, so one may still be lower. The nearest is in space group C2/m, and is estimated to lie about 35 meV per atom higher.", "Occupations of the d shells' natural orbitals, out of 1 for each spin, with U = 3 eV on Cu: Cu, majority 1.00 × 3, 0.99, 0.98 and minority 1.00 × 3, 0.98, 0.35.", "The electrons with a U may settle in several states, and this is the lowest that a search found in this cell.", "The band gap is direct, at M."]}, "run_times": {"relaxation_and_ground_state": ["The learned potential PET-MAD, first guess at the structure, which DFT may not use (40 atoms): 14 s on 4 vCPUs (Intel Xeon).", "r²SCAN+U single point, 8 runs (40 atoms): from 12 s (3×3×3 k-mesh, light settings) to 42 s (3×3×3 k-mesh, spin-polarised, light settings) on 4 vCPUs (Intel Xeon), summing to 3.7 min.", "r²SCAN+U single point, 11 runs (spin-polarised): from 6 s (40 atoms, 3×3×3 k-mesh, light settings) to 1.8 min (40 atoms, 5×5×5 k-mesh) on 16 vCPUs, summing to 4.7 min.", "r²SCAN+U search for the lowest filling of the orbitals, 2 runs (40 atoms, 2×2×2 k-mesh, spin-polarised, light settings): 49 to 98 s each on 4 vCPUs (Intel Xeon).", "r²SCAN+U relaxation (40 atoms, 3×3×3 k-mesh, spin-polarised, 5 steps): 32 s on 16 vCPUs (Intel Xeon).", "r²SCAN+U single point with band energies, 2 runs (40 atoms, 5×5×5 k-mesh, spin-polarised): 56 s (bands at 4 k-points) and 59 s (bands at 16 k-points) on 16 vCPUs (Intel Xeon).", "Together these used 2.3 vCPU-hours."]}}